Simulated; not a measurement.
{"formula": "PbBPO5", "space_group": "P3_121", "property": "Seebeck coefficient against doping and temperature", "of": {"carriers": "electrons"}, "method": {"name": "Boltzmann equation at a constant relaxation time, on r²SCAN's bands with spin–orbit coupling", "program": "The DFT code and BoltzTraP2 26.3.1", "known_error": "In our only tests with gaps over 1 eV in r²SCAN, on three oxides and TiCoSb, whose gaps reach 2.2 eV, it fell short of all 14 measured coefficients, typically by a third."}, "notes": ["BoltzTraP2 interpolated the bands from 92 k-points that symmetry leaves distinct, and misses further points near the edges by about 1 meV.", "Each mass is that of one parabolic band with as many electrons and the same conductivity or Seebeck coefficient.", "The values without an axis are for grains of all orientations side by side.", "While one sign of carrier conducts, the coefficient depends on how the relaxation time changes with energy, and not on its length. The second set of values has scattering in proportion to the density of states, which in doped crystals missed measurements by more, nearly always falling short, and sometimes had the wrong sign.", "The highest power factor is sought among the dopings of 10¹⁷ to 10²¹ per cm³ that give the coefficient the carriers' own sign, and leave the Fermi level within 0.5 eV of the gap.", "Doping only moves the Fermi level in the static crystal's bands, which is crude at 10²¹ per cm³. Phonon drag and polarons are left out, and whether the crystal can be so doped or so heated isn't calculated.", "The remaining notes are on the crystal's structure and ground state.", "The gap in r²SCAN is typically 20 to 30% too narrow, by our tests.", "With spin–orbit coupling a gap in r²SCAN is usually too narrow, so it needn't be nearer the real one than the gap without."], "structure": {"cell": {"a": 6.929, "c": 6.875}, "sites": [["Pb", "3a", 0.3897, 0, "1/3"], ["B", "3a", 0.902, 0, "1/3"], ["P", "3b", 0.4009, 0, "5/6"], ["O", "3b", 0.9564, 0, "5/6"], ["O", "6c", 0.1381, 0.5824, 0.3102], ["O", "6c", 0.1473, 0.3328, 0.0396]], "relaxed_in": "r²SCAN", "starting_structure": "a calculated one from the Materials Project"}, "values": {"net_doping_per_cm3": [1e+18, 1e+19, 1e+20, 1e+21], "seebeck_coefficient_microvolt_per_K": {"300 K": [-632, -434, -240, -74], "600 K": [-714, -516, -319, -132], "900 K": [-758, -560, -362, -168]}, "seebeck_coefficient_with_scattering_by_density_of_states_microvolt_per_K": {"300 K": [-576, -378, -183, -24], "600 K": [-660, -462, -265, -80], "900 K": [-712, -513, -316, -125]}, "seebeck_coefficient_by_axis_microvolt_per_K": {"a": {"300 K": [-626, -428, -232, -59], "600 K": [-703, -505, -308, -122], "900 K": [-749, -551, -353, -160]}, "c": {"300 K": [-642, -444, -252, -92], "600 K": [-728, -530, -332, -144], "900 K": [-768, -570, -372, -177]}}, "conductivity_over_relaxation_time_1e18_per_ohm_m_s": {"300 K": [0.013, 0.13, 1.3, 8.6], "600 K": [0.0084, 0.083, 0.81, 6.3], "900 K": [0.0057, 0.057, 0.56, 4.7]}, "conductivity_over_relaxation_time_by_axis_1e18_per_ohm_m_s": {"a": {"300 K": [0.012, 0.12, 1.2, 6.9], "600 K": [0.007, 0.07, 0.67, 5.0], "900 K": [0.0046, 0.046, 0.45, 3.6]}, "c": {"300 K": [0.016, 0.16, 1.5, 12], "600 K": [0.011, 0.11, 1.1, 9.0], "900 K": [0.0081, 0.08, 0.79, 6.9]}}, "fermi_level_above_the_conduction_band_bottom_eV": {"300 K": [-0.13, -0.07, -0.01, 0.08], "600 K": [-0.33, -0.21, -0.09, 0.05], "900 K": [-0.55, -0.37, -0.19, 0.01]}, "conductivity_mass_in_electron_masses": {"300 K": [2.1, 2.1, 2.2, 3.3], "600 K": [3.4, 3.4, 3.5, 4.5], "900 K": [4.9, 4.9, 5.0, 6.0]}, "seebeck_mass_in_electron_masses": {"300 K": [2.9, 2.9, 2.9, 2.6], "600 K": [2.8, 2.8, 2.7, 2.6], "900 K": [2.6, 2.6, 2.6, 2.4]}, "highest_power_factor_over_relaxation_time_1e10_W_per_m_K2_s": {"300 K": 8.4, "600 K": 12, "900 K": 14}, "doping_at_that_power_factor_per_cm3": {"300 K": 2e+20, "600 K": 5e+20, "900 K": 8e+20}, "seebeck_coefficient_at_that_power_factor_microvolt_per_K": {"300 K": -172, "600 K": -186, "900 K": -190}, "gap_of_these_bands_eV": 4.42}, "ground_state": {"method": "r²SCAN", "program": "dft", "energy_above_hull_meV_per_atom": 0, "magnetic_order": "none"}, "notes_on_the_results": {"notes": ["The bands have a gap of 4.42 eV, against a gap of 5.02 eV without spin–orbit coupling.", "Within 0.3 eV of their bottom, the conduction bands have minima at L (3 valleys) and at H (2 valleys, 0.15 eV higher). Valleys with a barrier of under 15 meV between them count as one."]}, "run_times": {"this_property": ["r²SCAN+SOC single point with band energies, 3 runs (24 atoms, 48 k-points): from 16 s (bands at 5 k-points) to 50 s (bands at 103 k-points) on 16 vCPUs (AMD EPYC), summing to 94 s.", "BoltzTraP2, band interpolation and Boltzmann transport (24 atoms, 24 bands, 92 irreducible k-points): 6 s on 4 vCPUs (AMD EPYC).", "BoltzTraP2, band interpolation and search for valleys (24 atoms, 24 bands, 92 irreducible k-points): 2 s on 4 vCPUs (AMD EPYC).", "Together these used 26 vCPU-minutes."]}}